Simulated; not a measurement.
{"formula": "C10H12I2N2", "space_group": "P-1", "property": "electric field gradients and quadrupole couplings", "method": {"name": "r²SCAN+rVV10", "program": "dft", "known_error": "In our tests on 74 crystals, 83 quadrupole couplings of various elements lay typically 10% from the measured ones, and within 25% four times in five, though small ones can be far off."}, "notes": ["The gradients are for atoms at rest. Vzz is the tensor's principal value of largest size. A coupling is the size of eQVzz/h, for the isotope's tabulated quadrupole moment Q (Stone, IAEA, INDC(NDS)-0833, 2021). A site's number counts its element's sites in the structure's order.", "Spin–orbit coupling is left out, which can move the gradients at and beside I. In our tests it moved some heavy elements' by next to nothing, and Bi's in Bi₂Se₃ by over half.", "Our tests had no ²H, and no ¹⁴N in a molecule. Where water or a CH₃, NH₃ or NH₄ group turns, a measured coupling is an average, and can be far smaller.", "The remaining notes are on the crystal's structure and ground state.", "In a crystal of molecules, the gap in r²SCAN+rVV10 was typically 35 to 45% narrower than by G₀W₀ in our tests.", "With spin–orbit coupling a gap in r²SCAN+rVV10 is usually too narrow, so it needn't be nearer the real one than the gap without."], "caution": "Some of these results are doubtful; see the notes after them.", "structure": {"cell": {"a": 7.161, "b": 9.048, "c": 10.871, "alpha": 68.06, "beta": 74.51, "gamma": 67.91}, "sites": [["C", "2i", 0.2351, 0.1628, 0.1956], ["C", "2i", 0.2401, 0.0813, 0.1105], ["C", "2i", 0.2491, 0.3281, 0.1486], ["C", "2i", 0.2573, 0.1594, 0.9715], ["C", "2i", 0.2529, 0.4098, 0.0067], ["C", "2i", 0.2515, 0.5785, 0.9512], ["C", "2i", 0.2509, 0.6662, 0.0299], ["C", "2i", 0.2598, 0.3218, 0.9213], ["C", "2i", 0.2614, 0.4223, 0.2242], ["C", "2i", 0.2599, 0.5857, 0.1673], ["H", "2i", 0.0862, 0.1398, 0.3922], ["H", "2i", 0.1836, 0.9606, 0.3561], ["H", "2i", 0.1628, 0.3148, 0.4277], ["H", "2i", 0.2276, 0.9556, 0.1524], ["H", "2i", 0.2487, 0.7958, 0.9855], ["H", "2i", 0.2502, 0.6376, 0.8441], ["H", "2i", 0.2627, 0.0934, 0.9048], ["H", "2i", 0.2646, 0.387, 0.8145], ["H", "2i", 0.2689, 0.6511, 0.2303], ["H", "2i", 0.3054, 0.4325, 0.4011], ["H", "2i", 0.3432, 0.0364, 0.3792], ["H", "2i", 0.4199, 0.243, 0.3794], ["N", "2i", 0.2108, 0.0717, 0.3385], ["N", "2i", 0.2894, 0.3469, 0.3657], ["I", "2i", 0.2177, 0.6508, 0.5277], ["I", "2i", 0.2739, 0.0059, 0.6737]], "relaxed_in": "r²SCAN+rVV10", "starting_structure": "a measured one from the Crystallography Open Database"}, "values": {"sites": {"C1": {"Vzz_1e21_V_per_m2": 2.77, "asymmetry": 0.98}, "C2": {"Vzz_1e21_V_per_m2": 2.79, "asymmetry": 0.27}, "C3": {"Vzz_1e21_V_per_m2": 1.82, "asymmetry": 0.37}, "C4": {"Vzz_1e21_V_per_m2": 3.23, "asymmetry": 0.25}, "C5": {"Vzz_1e21_V_per_m2": 2.77, "asymmetry": 0.42}, "C6": {"Vzz_1e21_V_per_m2": 3.21, "asymmetry": 0.27}, "C7": {"Vzz_1e21_V_per_m2": 2.99, "asymmetry": 0.25}, "C8": {"Vzz_1e21_V_per_m2": 3.18, "asymmetry": 0.28}, "C9": {"Vzz_1e21_V_per_m2": 2.87, "asymmetry": 0.92}, "C10": {"Vzz_1e21_V_per_m2": 2.89, "asymmetry": 0.18}, "H1": {"Vzz_1e21_V_per_m2": 2.49, "asymmetry": 0.04, "isotope": "2H", "quadrupole_coupling_size_MHz": 0.172, "highest_NQR_line_MHz": 0.131}, "H2": {"Vzz_1e21_V_per_m2": 2.84, "asymmetry": 0.06, "isotope": "2H", "quadrupole_coupling_size_MHz": 0.196, "highest_NQR_line_MHz": 0.15}, "H3": {"Vzz_1e21_V_per_m2": 2.62, "asymmetry": 0.05, "isotope": "2H", "quadrupole_coupling_size_MHz": 0.181, "highest_NQR_line_MHz": 0.138}, "H4": {"Vzz_1e21_V_per_m2": 2.86, "asymmetry": 0.1, "isotope": "2H", "quadrupole_coupling_size_MHz": 0.198, "highest_NQR_line_MHz": 0.153}, "H5": {"Vzz_1e21_V_per_m2": 2.87, "asymmetry": 0.06, "isotope": "2H", "quadrupole_coupling_size_MHz": 0.198, "highest_NQR_line_MHz": 0.151}, "H6": {"Vzz_1e21_V_per_m2": 2.78, "asymmetry": 0.05, "isotope": "2H", "quadrupole_coupling_size_MHz": 0.192, "highest_NQR_line_MHz": 0.147}, "H7": {"Vzz_1e21_V_per_m2": 2.76, "asymmetry": 0.06, "isotope": "2H", "quadrupole_coupling_size_MHz": 0.191, "highest_NQR_line_MHz": 0.146}, "H8": {"Vzz_1e21_V_per_m2": 2.76, "asymmetry": 0.06, "isotope": "2H", "quadrupole_coupling_size_MHz": 0.191, "highest_NQR_line_MHz": 0.146}, "H9": {"Vzz_1e21_V_per_m2": 2.78, "asymmetry": 0.1, "isotope": "2H", "quadrupole_coupling_size_MHz": 0.192, "highest_NQR_line_MHz": 0.149}, "H10": {"Vzz_1e21_V_per_m2": 2.73, "asymmetry": 0.06, "isotope": "2H", "quadrupole_coupling_size_MHz": 0.189, "highest_NQR_line_MHz": 0.144}, "H11": {"Vzz_1e21_V_per_m2": 2.6, "asymmetry": 0.05, "isotope": "2H", "quadrupole_coupling_size_MHz": 0.18, "highest_NQR_line_MHz": 0.137}, "H12": {"Vzz_1e21_V_per_m2": 2.58, "asymmetry": 0.02, "isotope": "2H", "quadrupole_coupling_size_MHz": 0.178, "highest_NQR_line_MHz": 0.135}, "N1": {"Vzz_1e21_V_per_m2": 2.23, "asymmetry": 0.23, "isotope": "14N", "quadrupole_coupling_size_MHz": 1.1, "highest_NQR_line_MHz": 0.891}, "N2": {"Vzz_1e21_V_per_m2": 2.24, "asymmetry": 0.32, "isotope": "14N", "quadrupole_coupling_size_MHz": 1.11, "highest_NQR_line_MHz": 0.919}, "I1": {"Vzz_1e21_V_per_m2": 7.54, "asymmetry": 0.46, "Vzz_axis": "towards a neighbouring H", "isotope": "127I", "quadrupole_coupling_size_MHz": 125, "highest_NQR_line_MHz": 36.2}, "I2": {"Vzz_1e21_V_per_m2": 9.77, "asymmetry": 0.24, "Vzz_axis": "at 24° to the line to its nearest atom, an H", "isotope": "127I", "quadrupole_coupling_size_MHz": 163, "highest_NQR_line_MHz": 48.2}}}, "ground_state": {"method": "r²SCAN+rVV10", "program": "dft", "energy_above_hull_meV_per_atom": 164, "magnetic_order": "none"}, "notes_on_the_results": {"notes": ["By Löwdin's projections, I1's p orbital along the axis of Vzz holds 1.82 electrons, and the two across it 1.91 each on average; I2's p orbital along the axis of Vzz holds 1.85 electrons, and the two across it 1.92 each on average. These counts move charge from anions to cations, so they compare only between sites with like neighbours, and to about 0.03 electron. In our tests an imbalance of under 0.2 electron followed the gradient poorly.", "Where the asymmetry is near 1, Vzz's sign and axis say little."]}, "run_times": {"this_property": ["r²SCAN+rVV10 single point with electric field gradients (52 atoms, 72 k-points): 20 s on 16 vCPUs (AMD EPYC).", "r²SCAN+rVV10 single point (52 atoms, 72 k-points): 44 s on 16 vCPUs (AMD EPYC).", "Together these used 17 vCPU-minutes."]}}